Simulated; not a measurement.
{"material": "WNi₄ on ZnSe(001)", "family": "metallic compounds on III–V and II–VI semiconductors", "design": {"semiconductor": "ZnSe", "face": "(001)", "contact": "WNi4"}, "name": "WNi₄ on ZnSe(001)", "semiconductor": "ZnSe", "semiconductor_face": "(001)", "contact": "WNi4", "contact_structure": "relaxed from COD 1523560", "contact_space_group": "I4/m", "spin": "none, so any magnetic order is left out", "terminating_element": null, "segregated_element": null, "method": "Periodic cells of alternating semiconductor and contact, each with two interfaces and its own orientation of the contact, which takes the strain. The learned potential PET-MAD chose each cell's endings and arrangement. Our DFT code then relaxed all but the semiconductor's middle in r²SCAN (PAW, 480 eV). A barrier joins r²SCAN's Fermi level to the bulk's HSE06 band edges through the electrostatic potential in that middle, with spin–orbit coupling in the valence edge. It and the interface energy are means of the cell's two interfaces. The interface energy is against the bulk semiconductor and the strained contact, whose strain energy is the learned potential's, at the chemical potentials given, which are in the middle of any range that is left free, and against the pure element for any added atoms. That with no reservoir has each cell at the potentials that favour it least, of those that the two crystals allow. A relaxation has settled once its forces are under 0.12 eV/Å and the next step promises under 0.03 eV, or once they are under 0.35 eV/Å and two steps have gained under 0.03 eV.", "check_against_measurements": {"summary": "This method failed its comparison with measurements on such contacts. Against 47 published barriers of cleanly laid contacts on III–V crystals, nearly all pure metals and two on an antimony-covered face, it was 0.30 eV off (root mean square), and 0.19 eV too low on average. The difference between two contacts on one crystal was 0.22 eV off, which is worse than the 0.17 eV of predicting none, though the difference between two semiconductors under one metal did beat that. These compounds, the ordered alloys and interface energies are unchecked. So these values are this method's, and aren't known to be a real contact's.", "properties": {}}, "notes": ["every interface is clean and at 0 K; the search lets the outer 3 to 4 Å of each crystal mix, which for a reactive metal can take up most or all of the contact, as that may be only 11 Å thick", "the search is short and can miss the lowest arrangement, and the barriers have no image lowering or band bending", "the k-mesh is shifted to leave out the zone's centre, so states at a band's very edge aren't sampled; a negative barrier means that the Fermi level lies in the band, and its size is rough", "VASP supplied the band edges' small steps from the k-mesh to the true extrema, and the spin–orbit shift", "the comparison with measurements above has no II–VI crystal; in a separate one, electron barriers on ZnS, ZnTe and CdTe were nearly 0.4 eV too low"], "caution": "Some of these results are doubtful; see the notes after them.", "electron_barrier_eV": 1.28, "hole_barrier_eV": 1.01, "hse06_band_gap_eV": 2.29, "interface_energy_J_per_m2": 1.53, "interface_energy_with_no_reservoir_J_per_m2": 2.08, "values_are": "means over the cells", "cells_without_a_result": 0, "barrier_standard_error_eV": 0.18, "barrier_standard_error_is": "from the difference between a cell's two interfaces", "chemical_potentials_against_the_elements_eV": {"Zn": -0.85, "Se": -0.85, "W": -0.15, "Ni": -0.04}, "cells": [{"contact_face": "(110)", "contact_strains_percent": [-0.3, -2.3], "area_angstrom2": 96.3, "formula": "Ni105Se54W21Zn46", "electron_barrier_eV": 1.51, "hole_barrier_eV": 0.78, "interface_energy_J_per_m2": 1.48, "rough_electron_barriers_at_the_semiconductors_upper_and_lower_faces_from_the_field_in_its_middle_eV": [1.82, 1.2], "k_mesh": [4, 2, 1], "largest_force_eV_per_angstrom": 0.065, "relaxation_settled": true, "thickest_mixed_layer_angstrom": 0.0, "contact_atoms": 126, "contact_atoms_over_3.6_angstrom_from_the_semiconductors": 77, "structure_from_the_learned_potential": {"lattice_angstrom": [[-8.015, 0.0, 0.0], [-4.007, -12.022, 0.0], [2.78, -2.285, 38.23]], "species": ["W", "W", "W", "W", "W", "W", "W", "Ni", "Ni", "Ni", "Ni", "Ni", "Ni", "Ni", "Ni", "Ni", "Ni", "Ni", "Ni", "Ni", "Ni", "Ni", "Ni", "Ni", "Ni", "Ni", "Ni", "Ni", "Ni", "Ni", "Ni", "Ni", "Ni", "Ni", "Ni", "Se", "Se", "Se", "Se", "Se", "Se", "Zn", "Zn", "Zn", "Zn", "Zn", "Se", "Se", "Se", "Se", "Se", "Se", "Zn", "Zn", "Zn", "Zn", "Zn", "Zn", "Se", "Se", "Se", "Se", "Se", "Se", "Zn", "Zn", "Zn", "Zn", "Zn", "Zn", "Se", "Se", "Se", "Se", "Se", "Se", "Zn", "Zn", "Zn", "Zn", "Zn", "Zn", "Se", "Se", "Se", "Se", "Se", "Se", "Zn", "Zn", "Zn", "Zn", "Zn", "Zn", "Se", "Se", "Se", "Se", "Se", "Se", "Zn", "Zn", "Zn", "Zn", "Zn", "Zn", "Se", "Se", "Se", "Se", "Se", "Se", "Zn", "Zn", "Zn", "Zn", "Zn", "Zn", "Se", "Se", "Se", "Se", "Se", "Se", "Zn", "Zn", "Zn", "Zn", "Zn", "Se", "Se", "Se", "Se", "Se", "Se", "Ni", "Ni", "Ni", "Ni", "Ni", "Ni", "Ni", "Ni", "Ni", "Ni", "Ni", "Ni", "Ni", "Ni", "Ni", "Ni", "Ni", "Ni", "Ni", "Ni", "Ni", "W", "W", "W", "W", "W", "W", "W", "Ni", "Ni", "Ni", "Ni", "Ni", "Ni", "Ni", "Ni", "Ni", "Ni", "Ni", "Ni", "Ni", "Ni", "Ni", "Ni", "Ni", "Ni", "Ni", "Ni", "Ni", "Ni", "Ni", "Ni", "Ni", "Ni", "Ni", "Ni", "W", "W", "W", "W", "W", "W", "W", "Ni", "Ni", "Ni", "Ni", "Ni", "Ni", "Ni", "Ni", "Ni", "Ni", "Ni", "Ni", "Ni", "Ni", "Ni", "Ni", "Ni", "Ni", "Ni", "Ni", "Ni", "Ni", "Ni", "Ni", "Ni", "Ni", "Ni", "Ni"], "cartesian_positions_angstrom": [[-3.663, -2.854, -15.326], [-7.669, -8.006, -15.328], [-7.67, -1.134, -15.324], [-7.669, -4.574, -15.324], [-7.669, -11.438, -15.322], [-3.663, -9.709, -15.306], [-3.662, -6.302, -15.308], [-2.058, -1.134, -14.491], [-10.075, -11.439, -14.489], [-6.065, -2.857, -14.491], [-2.06, -4.573, -14.492], [-6.058, -9.708, -14.482], [-6.058, -6.305, -14.484], [-10.076, -8.007, -14.462], [-4.48, -1.139, -13.722], [-8.487, -2.852, -13.723], [-8.481, -6.292, -13.725], [-8.482, -9.721, -13.724], [-4.482, -11.432, -13.709], [-4.481, -4.58, -13.712], [-4.452, -8.006, -13.664], [-6.858, -11.442, -12.894], [-6.857, -4.573, -12.895], [-6.858, -1.122, -12.89], [-2.85, -2.869, -12.892], [-6.827, -8.006, -12.882], [-10.851, -9.689, -12.862], [-2.836, -6.322, -12.864], [-9.289, -11.432, -12.041], [-9.288, -4.578, -12.042], [-9.256, -8.004, -12.062], [-5.277, -9.682, -12.026], [-5.275, -6.33, -12.027], [-1.294, -1.154, -11.998], [-5.301, -2.837, -11.998], [-3.734, -4.653, -11.476], [-3.737, -11.354, -11.471], [-3.709, -1.165, -11.448], [-7.714, -2.824, -11.448], [-7.723, -9.729, -11.448], [-7.723, -6.282, -11.447], [-3.583, -8.001, -11.126], [-5.724, -9.922, -9.675], [-5.722, -6.112, -9.675], [-5.814, -2.101, -9.608], [-1.81, -1.906, -9.615], [-10.29, -8.019, -8.833], [-9.946, -11.988, -8.605], [-1.931, -4.039, -8.604], [-5.936, -11.909, -8.343], [-5.935, -4.124, -8.343], [-6.104, -8.016, -8.283], [-8.38, -8.014, -7.268], [-3.916, -8.016, -7.089], [-4.077, 0.017, -7.05], [-7.826, -0.009, -7.058], [-3.819, -4.0, -7.058], [-8.082, -4.025, -7.05], [-8.059, -6.065, -5.71], [-7.999, -2.01, -5.66], [-3.987, -6.01, -5.66], [-3.992, -1.998, -5.66], [-8.059, -9.963, -5.711], [-3.988, -10.021, -5.66], [-6.011, -10.018, -4.25], [-6.011, -6.011, -4.25], [-10.018, -10.018, -4.25], [-2.004, -6.011, -4.25], [-2.004, -2.004, -4.25], [-6.011, -2.004, -4.25], [-6.011, -8.014, -2.834], [-6.011, -4.007, -2.834], [-10.018, -8.014, -2.834], [-2.004, -4.007, -2.834], [-2.004, 0.0, -2.834], [-6.011, 0.0, -2.834], [0.0, 0.0, -1.417], [-4.007, -8.014, -1.417], [-4.007, 0.0, -1.417], [-8.014, -8.014, -1.417], [-8.014, -4.007, -1.417], [-4.007, -4.007, -1.417], [-4.007, -10.018, 0.0], [-4.007, -6.011, 0.0], [-8.014, -10.018, 0.0], [-8.014, -6.011, 0.0], [-8.014, -2.004, 0.0], [-4.007, -2.004, 0.0], [-6.011, -2.004, 1.417], [-10.018, -10.018, 1.417], [-2.004, -2.004, 1.417], [-6.011, -10.018, 1.417], [-6.011, -6.011, 1.417], [-2.004, -6.011, 1.417], [-6.011, 0.0, 2.834], [-10.018, -8.014, 2.834], [-2.004, 0.0, 2.834], [-6.011, -8.014, 2.834], [-6.011, -4.007, 2.834], [-2.004, -4.007, 2.834], [-4.007, -4.007, 4.25], [-4.007, 0.0, 4.25], [-8.014, -4.007, 4.25], [0.0, 0.0, 4.25], [-4.007, -8.014, 4.25], [-8.014, -8.014, 4.25], [-4.012, -2.003, 5.667], [-8.017, -10.018, 5.669], [-8.012, -2.004, 5.64], [-4.004, -10.017, 5.642], [-4.001, -5.999, 5.681], [-8.008, -6.023, 5.68], [-1.991, -1.871, 7.065], [-5.996, -10.148, 7.068], [-10.026, -10.052, 7.114], [-6.02, -1.968, 7.113], [-10.0, -6.119, 7.114], [-5.994, -5.902, 7.117], [-6.015, -8.052, 8.444], [-2.0, -3.966, 8.441], [-10.293, -8.058, 8.53], [-10.186, -12.022, 8.518], [-6.288, -3.96, 8.53], [-1.805, -0.001, 8.572], [-4.018, -0.001, 9.417], [-4.172, -4.024, 9.505], [-8.183, -7.995, 9.525], [-1.148, -3.661, 10.682], [-5.117, -8.328, 10.67], [-7.752, -10.033, 11.033], [-3.747, -1.995, 11.034], [-7.793, -6.082, 11.11], [-3.781, -5.928, 11.109], [-7.309, -1.77, 11.598], [-11.318, -10.215, 11.596], [-1.659, -1.766, 12.236], [-5.666, -10.214, 12.237], [-5.719, -6.641, 12.312], [-9.725, -5.363, 12.311], [-5.57, -3.405, 12.367], [-9.626, -12.0, 12.387], [-9.584, -8.576, 12.373], [-8.09, -3.524, 13.06], [-4.082, -8.466, 13.071], [-4.08, -12.004, 13.067], [-4.006, -5.143, 13.235], [-3.985, -1.68, 13.241], [-7.994, -10.303, 13.244], [-8.01, -6.848, 13.241], [-2.43, -3.464, 13.94], [-6.438, -8.53, 13.947], [-6.472, -1.719, 13.932], [-10.48, -10.269, 13.935], [-6.414, -12.005, 13.94], [-6.446, -5.077, 14.006], [-2.44, -6.912, 14.012], [-0.864, -1.731, 14.711], [-4.871, -10.26, 14.715], [-4.871, -6.841, 14.786], [-8.876, -5.146, 14.786], [-4.85, -3.404, 14.796], [-8.875, -12.005, 14.789], [-8.859, -8.584, 14.801], [-11.283, -12.007, 15.54], [-3.228, -1.695, 15.584], [-7.236, -10.296, 15.586], [-7.268, -3.407, 15.584], [-3.247, -5.136, 15.603], [-3.261, -8.582, 15.588], [-7.254, -6.852, 15.606], [-5.68, -1.692, 16.41], [-5.654, -12.007, 16.388], [-9.688, -10.299, 16.412], [-5.67, -5.124, 16.439], [-1.662, -3.416, 16.417], [-5.67, -8.574, 16.418], [-9.677, -6.863, 16.441], [-4.06, -3.408, 17.21], [-8.081, -1.696, 17.177], [-8.064, -12.007, 17.202], [-4.063, -6.856, 17.204], [-8.07, -5.132, 17.205], [-4.073, -10.296, 17.178], [-8.067, -8.582, 17.212], [-6.488, -3.409, 18.027], [-2.478, -1.696, 18.021], [-10.497, -12.008, 18.016], [-6.487, -6.856, 18.029], [-2.48, -5.134, 18.03], [-6.485, -10.297, 18.02], [-10.495, -8.582, 18.026], [-4.874, -5.134, 18.85], [-8.883, -3.413, 18.843], [-4.874, -1.697, 18.849], [-4.875, -8.578, 18.84], [-8.881, -6.856, 18.85], [-4.876, -12.007, 18.833], [-8.882, -10.295, 18.848], [-3.264, -3.415, 19.672], [-7.272, -1.698, 19.662], [-7.27, -12.007, 19.67], [-3.264, -6.858, 19.666], [-7.272, -5.136, 19.668], [-11.28, -10.294, 19.66], [-7.27, -8.578, 19.669], [-5.688, -3.416, 20.493], [-1.68, -1.699, 20.491], [-9.695, -12.007, 20.493], [-5.687, -6.858, 20.489], [-1.68, -5.138, 20.491], [-5.686, -10.292, 20.488], [-9.694, -8.576, 20.491], [-4.08, -5.139, 21.275], [-8.089, -3.417, 21.274], [-4.084, -1.698, 21.279], [-4.081, -8.574, 21.272], [-8.09, -6.86, 21.278], [-4.082, -12.008, 21.273], [-8.088, -10.292, 21.278], [-6.505, -5.14, 22.106], [-2.498, -3.418, 22.108], [-6.503, -1.696, 22.117], [-6.507, -8.578, 22.108], [-2.495, -6.863, 22.114], [-6.507, -12.005, 22.11], [-10.512, -10.291, 22.102]]}, "structure_relaxed_in_r2scan": {"lattice_angstrom": [[-8.015, 0.0, 0.0], [-4.007, -12.022, 0.0], [2.794, -2.284, 38.242]], "species": ["W", "W", "W", "W", "W", "W", "W", "Ni", "Ni", "Ni", "Ni", "Ni", "Ni", "Ni", "Ni", "Ni", "Ni", "Ni", "Ni", "Ni", "Ni", "Ni", "Ni", "Ni", "Ni", "Ni", "Ni", "Ni", "Ni", "Ni", "Ni", "Ni", "Ni", "Ni", "Ni", "Se", "Se", "Se", "Se", "Se", "Se", "Zn", "Zn", "Zn", "Zn", "Zn", "Se", "Se", "Se", "Se", "Se", "Se", "Zn", "Zn", "Zn", "Zn", "Zn", "Zn", "Se", "Se", "Se", "Se", "Se", "Se", "Zn", "Zn", "Zn", "Zn", "Zn", "Zn", "Se", "Se", "Se", "Se", "Se", "Se", "Zn", "Zn", "Zn", "Zn", "Zn", "Zn", "Se", "Se", "Se", "Se", "Se", "Se", "Zn", "Zn", "Zn", "Zn", "Zn", "Zn", "Se", "Se", "Se", "Se", "Se", "Se", "Zn", "Zn", "Zn", "Zn", "Zn", "Zn", "Se", "Se", "Se", "Se", "Se", "Se", "Zn", "Zn", "Zn", "Zn", "Zn", "Zn", "Se", "Se", "Se", "Se", "Se", "Se", "Zn", "Zn", "Zn", "Zn", "Zn", "Se", "Se", "Se", "Se", "Se", "Se", "Ni", "Ni", "Ni", "Ni", "Ni", "Ni", "Ni", "Ni", "Ni", "Ni", "Ni", "Ni", "Ni", "Ni", "Ni", "Ni", "Ni", "Ni", "Ni", "Ni", "Ni", "W", "W", "W", "W", "W", "W", "W", "Ni", "Ni", "Ni", "Ni", "Ni", "Ni", "Ni", "Ni", "Ni", "Ni", "Ni", "Ni", "Ni", "Ni", "Ni", "Ni", "Ni", "Ni", "Ni", "Ni", "Ni", "Ni", "Ni", "Ni", "Ni", "Ni", "Ni", "Ni", "W", "W", "W", "W", "W", "W", "W", "Ni", "Ni", "Ni", "Ni", "Ni", "Ni", "Ni", "Ni", "Ni", "Ni", "Ni", "Ni", "Ni", "Ni", "Ni", "Ni", "Ni", "Ni", "Ni", "Ni", "Ni", "Ni", "Ni", "Ni", "Ni", "Ni", "Ni", "Ni"], "cartesian_positions_angstrom": [[-3.679, -2.856, -15.338], [-7.687, -8.008, -15.347], [-7.687, -1.134, -15.337], [-7.684, -4.577, -15.342], [-7.684, -11.438, -15.34], [-3.674, -9.71, -15.318], [-3.673, -6.304, -15.319], [-2.079, -1.13, -14.488], [-10.097, -11.441, -14.482], [-6.087, -2.862, -14.488], [-2.083, -4.573, -14.484], [-6.08, -9.707, -14.49], [-6.078, -6.304, -14.49], [-10.096, -8.008, -14.448], [-4.491, -1.136, -13.732], [-8.498, -2.856, -13.733], [-8.5, -6.294, -13.736], [-8.498, -9.718, -13.734], [-4.494, -11.434, -13.715], [-4.492, -4.579, -13.716], [-4.452, -8.007, -13.672], [-6.854, -11.431, -12.899], [-6.854, -4.581, -12.9], [-6.852, -1.12, -12.898], [-2.845, -2.869, -12.9], [-6.834, -8.005, -12.899], [-10.864, -9.686, -12.856], [-2.848, -6.33, -12.856], [-9.304, -11.42, -12.028], [-9.304, -4.593, -12.032], [-9.275, -8.009, -12.032], [-5.286, -9.669, -12.01], [-5.284, -6.339, -12.011], [-1.305, -1.154, -11.98], [-5.311, -2.836, -11.978], [-3.726, -4.647, -11.482], [-3.73, -11.362, -11.48], [-3.702, -1.161, -11.458], [-7.71, -2.828, -11.458], [-7.719, -9.719, -11.464], [-7.722, -6.293, -11.468], [-3.607, -8.003, -11.109], [-5.672, -9.912, -9.662], [-5.666, -6.12, -9.662], [-5.778, -2.09, -9.598], [-1.771, -1.916, -9.602], [-10.303, -8.017, -8.84], [-9.936, -11.972, -8.609], [-1.922, -4.055, -8.609], [-5.924, -11.914, -8.347], [-5.924, -4.117, -8.348], [-6.122, -8.015, -8.286], [-8.39, -8.014, -7.255], [-3.929, -8.015, -7.08], [-4.075, 0.019, -7.043], [-7.808, -0.008, -7.05], [-3.801, -3.999, -7.05], [-8.082, -4.026, -7.044], [-8.058, -6.066, -5.709], [-7.995, -2.013, -5.66], [-3.987, -6.011, -5.659], [-3.988, -1.994, -5.66], [-8.058, -9.963, -5.709], [-3.987, -10.018, -5.659], [-6.011, -10.018, -4.25], [-6.011, -6.011, -4.25], [-10.018, -10.018, -4.25], [-2.004, -6.011, -4.25], [-2.004, -2.004, -4.25], [-6.011, -2.004, -4.25], [-6.011, -8.014, -2.834], [-6.011, -4.007, -2.834], [-10.018, -8.014, -2.834], [-2.004, -4.007, -2.834], [-2.004, 0.0, -2.834], [-6.011, 0.0, -2.834], [0.0, 0.0, -1.417], [-4.007, -8.014, -1.417], [-4.007, 0.0, -1.417], [-8.014, -8.014, -1.417], [-8.014, -4.007, -1.417], [-4.007, -4.007, -1.417], [-4.007, -10.018, 0.0], [-4.007, -6.011, 0.0], [-8.014, -10.018, 0.0], [-8.014, -6.011, 0.0], [-8.014, -2.004, 0.0], [-4.007, -2.004, 0.0], [-6.011, -2.004, 1.417], [-10.018, -10.018, 1.417], [-2.004, -2.004, 1.417], [-6.011, -10.018, 1.417], [-6.011, -6.011, 1.417], [-2.004, -6.011, 1.417], [-6.011, 0.0, 2.834], [-10.018, -8.014, 2.834], [-2.004, 0.0, 2.834], [-6.011, -8.014, 2.834], [-6.011, -4.007, 2.834], [-2.004, -4.007, 2.834], [-4.007, -4.007, 4.25], [-4.007, 0.0, 4.25], [-8.014, -4.007, 4.25], [0.0, 0.0, 4.25], [-4.007, -8.014, 4.25], [-8.014, -8.014, 4.25], [-4.019, -2.003, 5.669], [-8.026, -10.018, 5.67], [-8.023, -2.003, 5.633], [-4.016, -10.018, 5.634], [-4.015, -5.998, 5.678], [-8.022, -6.023, 5.678], [-1.998, -1.867, 7.057], [-6.005, -10.152, 7.059], [-10.043, -10.056, 7.094], [-6.036, -1.964, 7.094], [-10.018, -6.125, 7.101], [-6.012, -5.896, 7.102], [-6.023, -8.055, 8.445], [-2.007, -3.963, 8.443], [-10.326, -8.061, 8.521], [-10.211, -12.021, 8.509], [-6.317, -3.958, 8.523], [-1.806, 0.001, 8.577], [-4.033, -0.004, 9.374], [-4.191, -4.018, 9.472], [-8.204, -8.004, 9.484], [-1.19, -3.643, 10.7], [-5.174, -8.344, 10.692], [-7.805, -10.059, 11.047], [-3.791, -1.965, 11.043], [-7.819, -6.144, 11.11], [-3.805, -5.867, 11.111], [-7.289, -1.784, 11.627], [-11.299, -10.204, 11.626], [-1.659, -1.728, 12.237], [-5.668, -10.256, 12.236], [-5.716, -6.624, 12.311], [-9.722, -5.373, 12.311], [-5.533, -3.418, 12.34], [-9.57, -11.997, 12.311], [-9.538, -8.566, 12.342], [-8.096, -3.519, 13.068], [-4.087, -8.471, 13.074], [-4.077, -12.003, 13.115], [-3.977, -5.137, 13.257], [-3.943, -1.685, 13.253], [-7.946, -10.3, 13.259], [-7.98, -6.851, 13.26], [-2.4, -3.462, 13.939], [-6.408, -8.526, 13.945], [-6.444, -1.72, 13.906], [-10.451, -10.263, 13.907], [-6.403, -12.007, 13.939], [-6.424, -5.069, 14.012], [-2.417, -6.918, 14.016], [-0.85, -1.722, 14.728], [-4.857, -10.267, 14.729], [-4.847, -6.842, 14.793], [-8.853, -5.145, 14.793], [-4.836, -3.402, 14.797], [-8.86, -12.004, 14.781], [-8.842, -8.583, 14.801], [-11.268, -12.005, 15.549], [-3.222, -1.695, 15.589], [-7.229, -10.294, 15.591], [-7.262, -3.404, 15.588], [-3.237, -5.136, 15.61], [-3.254, -8.583, 15.59], [-7.244, -6.849, 15.612], [-5.666, -1.69, 16.398], [-5.646, -12.007, 16.387], [-9.673, -10.299, 16.399], [-5.658, -5.122, 16.432], [-1.655, -3.415, 16.414], [-5.662, -8.573, 16.414], [-9.664, -6.864, 16.434], [-4.047, -3.405, 17.221], [-8.062, -1.696, 17.193], [-8.057, -12.005, 17.21], [-4.047, -6.857, 17.215], [-8.054, -5.129, 17.217], [-4.054, -10.295, 17.191], [-8.054, -8.582, 17.223], [-6.472, -3.407, 18.027], [-2.466, -1.694, 18.021], [-10.482, -12.007, 18.015], [-6.472, -6.852, 18.03], [-2.465, -5.136, 18.032], [-6.472, -10.296, 18.019], [-10.48, -8.582, 18.027], [-4.87, -5.133, 18.854], [-8.879, -3.413, 18.846], [-4.872, -1.696, 18.855], [-4.871, -8.578, 18.842], [-8.877, -6.856, 18.856], [-4.871, -12.006, 18.837], [-8.881, -10.294, 18.852], [-3.271, -3.416, 19.675], [-7.281, -1.697, 19.667], [-7.278, -12.005, 19.672], [-3.271, -6.858, 19.671], [-7.278, -5.134, 19.672], [-11.289, -10.294, 19.664], [-7.278, -8.578, 19.672], [-5.693, -3.417, 20.487], [-1.687, -1.697, 20.481], [-9.701, -12.005, 20.49], [-5.692, -6.859, 20.48], [-1.684, -5.134, 20.484], [-5.69, -10.293, 20.478], [-9.699, -8.576, 20.488], [-4.078, -5.14, 21.289], [-8.085, -3.418, 21.288], [-4.084, -1.697, 21.294], [-4.079, -8.574, 21.283], [-8.09, -6.862, 21.293], [-4.081, -12.009, 21.284], [-8.085, -10.292, 21.292], [-6.497, -5.142, 22.12], [-2.491, -3.416, 22.121], [-6.494, -1.693, 22.126], [-6.501, -8.578, 22.116], [-2.486, -6.864, 22.124], [-6.502, -12.004, 22.118], [-10.503, -10.291, 22.117]]}}, {"contact_face": "(001)", "contact_strains_percent": [-0.3, -0.3], "area_angstrom2": 64.2, "formula": "Ni64Se36W15Zn30", "electron_barrier_eV": 1.53, "hole_barrier_eV": 0.76, "interface_energy_J_per_m2": 1.55, "rough_electron_barriers_at_the_semiconductors_upper_and_lower_faces_from_the_field_in_its_middle_eV": [0.94, 2.12], "k_mesh": [4, 4, 1], "largest_force_eV_per_angstrom": 0.055, "relaxation_settled": true, "thickest_mixed_layer_angstrom": 0.1, "contact_atoms": 79, "contact_atoms_over_3.6_angstrom_from_the_semiconductors": 49, "structure_from_the_learned_potential": {"lattice_angstrom": [[8.015, 0.0, 0.0], [0.0, 8.015, 0.0], [1.074, 1.998, 38.739]], "species": ["Ni", "Ni", "Ni", "Ni", "W", "W", "Ni", "Ni", "Ni", "Ni", "Ni", "Ni", "Ni", "Ni", "W", "W", "Ni", "Ni", "Ni", "Ni", "Se", "Se", "Se", "Se", "Zn", "Zn", "Se", "Se", "Se", "Se", "Zn", "Zn", "Zn", "Zn", "Se", "Se", "Se", "Se", "Zn", "Zn", "Zn", "Zn", "Se", "Se", "Se", "Se", "Zn", "Zn", "Zn", "Zn", "Se", "Se", "Se", "Se", "Zn", "Zn", "Zn", "Zn", "Se", "Se", "Se", "Se", "Zn", "Zn", "Zn", "Zn", "Se", "Se", "Se", "Se", "Zn", "Zn", "Zn", "Zn", "Se", "Se", "Se", "Se", "Zn", "Zn", "Zn", "Se", "Se", "Se", "Se", "Ni", "Ni", "Ni", "Ni", "W", "Ni", "Ni", "Ni", "Ni", "Zn", "Ni", "Ni", "W", "W", "Ni", "Ni", "Ni", "Ni", "Ni", "Ni", "W", "W", "Ni", "Ni", "Ni", "Ni", "Ni", "Ni", "Ni", "Ni", "W", "W", "Ni", "Ni", "Ni", "Ni", "Ni", "Ni", "Ni", "Ni", "W", "W", "Ni", "Ni", "Ni", "Ni", "Ni", "Ni", "Ni", "Ni", "W", "W", "Ni", "Ni", "Ni", "Ni", "Ni", "Ni", "Ni", "Ni"], "cartesian_positions_angstrom": [[7.2, 6.404, -14.861], [3.192, 2.397, -14.861], [4.834, 5.616, -14.861], [0.827, 1.609, -14.862], [8.021, 4.006, -14.838], [4.014, -0.0, -14.838], [2.416, 4.782, -14.804], [6.423, 0.775, -14.804], [1.605, 7.238, -14.801], [5.612, 3.231, -14.801], [4.885, 1.561, -13.152], [0.878, 5.568, -13.152], [3.144, 6.452, -13.15], [7.151, 2.444, -13.15], [4.012, 4.005, -13.086], [8.019, -0.003, -13.087], [5.605, 7.171, -13.031], [2.421, 0.842, -13.025], [6.429, 4.848, -13.026], [1.598, 3.165, -13.032], [0.41, 1.788, -11.409], [4.415, 5.796, -11.408], [3.625, 2.213, -11.405], [7.631, 6.22, -11.406], [6.017, 6.013, -9.102], [2.009, 2.006, -9.101], [2.011, 7.799, -8.525], [1.999, 4.225, -8.528], [6.006, 0.217, -8.528], [6.018, 3.793, -8.524], [0.0, 8.014, -7.112], [4.007, 4.007, -7.112], [0.004, 4.006, -7.1], [4.011, 8.013, -7.1], [4.014, 6.007, -5.649], [4.0, 2.005, -5.65], [-0.007, 6.012, -5.65], [0.006, 2.0, -5.649], [6.011, 2.004, -4.25], [6.011, 6.011, -4.25], [2.004, 2.004, -4.25], [2.004, 6.011, -4.25], [6.011, 4.007, -2.834], [6.011, 8.014, -2.834], [2.004, 4.007, -2.834], [2.004, 8.014, -2.834], [0.0, 8.014, -1.417], [0.0, 4.007, -1.417], [4.007, 8.014, -1.417], [4.007, 4.007, -1.417], [0.0, 2.004, 0.0], [0.0, 6.011, 0.0], [4.007, 2.004, 0.0], [4.007, 6.011, 0.0], [2.004, 6.011, 1.417], [2.004, 2.004, 1.417], [6.011, 6.011, 1.417], [6.011, 2.004, 1.417], [2.004, 8.014, 2.834], [2.004, 4.007, 2.834], [6.011, 8.014, 2.834], [6.011, 4.007, 2.834], [4.007, 4.007, 4.25], [4.007, 8.014, 4.25], [0.0, 4.007, 4.25], [0.0, 0.0, 4.25], [4.001, 6.017, 5.658], [4.014, 1.996, 5.677], [-0.021, 6.006, 5.688], [0.007, 2.013, 5.692], [2.011, 6.168, 7.064], [6.012, 1.861, 7.093], [2.023, 1.894, 7.099], [5.972, 6.106, 7.094], [2.19, 4.067, 8.427], [6.119, -0.03, 8.612], [1.769, 8.016, 8.608], [5.953, 3.977, 8.489], [0.078, 4.033, 9.457], [3.947, 0.258, 9.425], [4.055, 4.07, 10.091], [3.579, 1.941, 11.277], [6.97, 1.135, 11.738], [0.334, 4.392, 11.799], [4.867, 5.928, 11.745], [6.636, 5.19, 13.262], [7.51, 2.8, 13.31], [5.881, 7.618, 13.268], [4.243, 4.35, 13.321], [5.097, 1.983, 13.325], [1.913, 3.614, 13.345], [2.688, 1.191, 13.33], [3.459, 6.831, 13.339], [0.321, 0.377, 13.396], [1.113, 6.09, 13.404], [5.883, 3.593, 15.054], [3.48, 2.82, 15.059], [5.082, 5.998, 15.073], [1.108, 2.01, 15.087], [6.704, 1.196, 15.066], [0.221, 4.397, 15.086], [4.307, 0.411, 15.043], [7.463, 6.82, 15.086], [1.936, 7.643, 15.074], [2.687, 5.174, 15.104], [1.076, 6.012, 16.827], [5.098, 2.0, 16.847], [7.482, 2.811, 16.832], [3.482, 6.813, 16.837], [0.283, 0.392, 16.835], [4.274, 4.392, 16.838], [2.705, 1.188, 16.835], [6.685, 5.202, 16.835], [1.881, 3.612, 16.847], [5.898, 7.617, 16.823], [1.082, 2.0, 18.603], [5.088, 6.007, 18.605], [7.482, 6.815, 18.602], [3.476, 2.8, 18.603], [0.271, 4.4, 18.603], [4.289, 0.384, 18.602], [2.692, 5.2, 18.606], [6.704, 1.195, 18.6], [1.889, 7.618, 18.604], [5.891, 3.614, 18.604], [1.081, 6.008, 20.367], [5.089, 1.999, 20.371], [7.482, 2.808, 20.368], [3.476, 6.814, 20.37], [0.275, 0.386, 20.367], [4.281, 4.391, 20.367], [2.695, 1.188, 20.368], [6.701, 5.198, 20.37], [1.886, 3.614, 20.367], [5.896, 7.622, 20.367], [1.081, 1.999, 22.118], [5.088, 6.006, 22.119], [7.484, 6.804, 22.127], [3.476, 2.796, 22.126], [0.269, 4.391, 22.148], [4.277, 0.383, 22.149], [2.692, 5.205, 22.127], [6.7, 1.198, 22.128], [1.892, 7.623, 22.149], [5.899, 3.615, 22.149]]}, "structure_relaxed_in_r2scan": {"lattice_angstrom": [[8.015, 0.0, 0.0], [0.0, 8.015, 0.0], [1.076, 1.999, 38.745]], "species": ["Ni", "Ni", "Ni", "Ni", "W", "W", "Ni", "Ni", "Ni", "Ni", "Ni", "Ni", "Ni", "Ni", "W", "W", "Ni", "Ni", "Ni", "Ni", "Se", "Se", "Se", "Se", "Zn", "Zn", "Se", "Se", "Se", "Se", "Zn", "Zn", "Zn", "Zn", "Se", "Se", "Se", "Se", "Zn", "Zn", "Zn", "Zn", "Se", "Se", "Se", "Se", "Zn", "Zn", "Zn", "Zn", "Se", "Se", "Se", "Se", "Zn", "Zn", "Zn", "Zn", "Se", "Se", "Se", "Se", "Zn", "Zn", "Zn", "Zn", "Se", "Se", "Se", "Se", "Zn", "Zn", "Zn", "Zn", "Se", "Se", "Se", "Se", "Zn", "Zn", "Zn", "Se", "Se", "Se", "Se", "Ni", "Ni", "Ni", "Ni", "W", "Ni", "Ni", "Ni", "Ni", "Zn", "Ni", "Ni", "W", "W", "Ni", "Ni", "Ni", "Ni", "Ni", "Ni", "W", "W", "Ni", "Ni", "Ni", "Ni", "Ni", "Ni", "Ni", "Ni", "W", "W", "Ni", "Ni", "Ni", "Ni", "Ni", "Ni", "Ni", "Ni", "W", "W", "Ni", "Ni", "Ni", "Ni", "Ni", "Ni", "Ni", "Ni", "W", "W", "Ni", "Ni", "Ni", "Ni", "Ni", "Ni", "Ni", "Ni"], "cartesian_positions_angstrom": [[7.196, 6.411, -14.889], [3.189, 2.404, -14.889], [4.84, 5.608, -14.89], [0.834, 1.602, -14.89], [8.022, 4.007, -14.846], [4.014, -0.0, -14.847], [2.404, 4.774, -14.822], [6.411, 0.767, -14.823], [1.618, 7.245, -14.822], [5.626, 3.238, -14.82], [4.861, 1.595, -13.17], [0.855, 5.602, -13.169], [3.168, 6.418, -13.169], [7.176, 2.41, -13.169], [4.014, 4.006, -13.136], [8.022, -0.002, -13.138], [5.6, 7.16, -13.028], [2.43, 0.855, -13.024], [6.437, 4.861, -13.024], [1.592, 3.152, -13.026], [0.439, 1.745, -11.431], [4.446, 5.754, -11.431], [3.588, 2.258, -11.428], [7.596, 6.265, -11.428], [6.014, 6.009, -8.986], [2.007, 2.002, -8.985], [2.012, 7.781, -8.534], [2.0, 4.236, -8.534], [6.007, 0.229, -8.537], [6.018, 3.774, -8.536], [0.001, 8.013, -7.098], [4.009, 4.006, -7.098], [0.001, 4.006, -7.084], [4.01, 8.013, -7.084], [4.017, 6.006, -5.653], [3.998, 2.005, -5.653], [-0.009, 6.013, -5.653], [0.01, 1.999, -5.653], [6.011, 2.004, -4.25], [6.011, 6.011, -4.25], [2.004, 2.004, -4.25], [2.004, 6.011, -4.25], [6.011, 4.007, -2.834], [6.011, 8.014, -2.834], [2.004, 4.007, -2.834], [2.004, 8.014, -2.834], [0.0, 8.014, -1.417], [0.0, 4.007, -1.417], [4.007, 8.014, -1.417], [4.007, 4.007, -1.417], [0.0, 2.004, 0.0], [0.0, 6.011, 0.0], [4.007, 2.004, 0.0], [4.007, 6.011, 0.0], [2.004, 6.011, 1.417], [2.004, 2.004, 1.417], [6.011, 6.011, 1.417], [6.011, 2.004, 1.417], [2.004, 8.014, 2.834], [2.004, 4.007, 2.834], [6.011, 8.014, 2.834], [6.011, 4.007, 2.834], [4.007, 4.007, 4.25], [4.007, 8.014, 4.25], [0.0, 4.007, 4.25], [0.0, 0.0, 4.25], [3.996, 6.022, 5.665], [4.009, 1.994, 5.682], [-0.025, 6.01, 5.692], [0.004, 2.013, 5.7], [2.003, 6.179, 7.057], [6.007, 1.864, 7.086], [2.017, 1.891, 7.099], [5.967, 6.116, 7.088], [2.194, 4.077, 8.433], [6.111, -0.021, 8.624], [1.746, 8.016, 8.621], [5.951, 3.986, 8.501], [0.081, 4.016, 9.454], [3.929, 0.293, 9.381], [4.063, 4.089, 10.09], [3.537, 1.984, 11.288], [6.951, 1.118, 11.746], [0.349, 4.387, 11.814], [4.902, 5.941, 11.804], [6.65, 5.171, 13.271], [7.522, 2.786, 13.3], [5.885, 7.616, 13.288], [4.247, 4.337, 13.331], [5.084, 1.978, 13.314], [1.925, 3.602, 13.338], [2.713, 1.169, 13.336], [3.445, 6.823, 13.362], [0.316, 0.394, 13.396], [1.103, 6.094, 13.412], [5.89, 3.568, 15.051], [3.484, 2.821, 15.068], [5.098, 5.99, 15.077], [1.098, 2.012, 15.083], [6.693, 1.19, 15.071], [0.223, 4.392, 15.088], [4.312, 0.41, 15.048], [7.48, 6.832, 15.097], [1.934, 7.648, 15.083], [2.694, 5.175, 15.097], [1.076, 6.007, 16.823], [5.098, 1.998, 16.85], [7.496, 2.812, 16.83], [3.488, 6.813, 16.828], [0.286, 0.397, 16.834], [4.277, 4.401, 16.84], [2.698, 1.191, 16.829], [6.68, 5.19, 16.829], [1.885, 3.606, 16.839], [5.903, 7.604, 16.827], [1.085, 1.997, 18.603], [5.091, 6.004, 18.602], [7.494, 6.813, 18.594], [3.482, 2.799, 18.593], [0.27, 4.405, 18.597], [4.286, 0.389, 18.593], [2.687, 5.201, 18.596], [6.698, 1.194, 18.596], [1.895, 7.606, 18.595], [5.895, 3.601, 18.6], [1.083, 6.004, 20.359], [5.09, 1.997, 20.364], [7.492, 2.808, 20.36], [3.486, 6.815, 20.36], [0.276, 0.394, 20.36], [4.279, 4.399, 20.363], [2.689, 1.185, 20.36], [6.695, 5.196, 20.359], [1.891, 3.602, 20.361], [5.9, 7.609, 20.362], [1.083, 1.999, 22.11], [5.09, 6.005, 22.109], [7.499, 6.804, 22.116], [3.491, 2.796, 22.115], [0.269, 4.397, 22.14], [4.278, 0.389, 22.141], [2.681, 5.207, 22.115], [6.69, 1.199, 22.116], [1.896, 7.615, 22.14], [5.903, 3.607, 22.14]]}}, {"contact_face": "(100)", "contact_strains_percent": [-0.3, -3.3], "area_angstrom2": 96.3, "formula": "Ni98Se54W20Zn48", "electron_barrier_eV": 1.28, "hole_barrier_eV": 1.01, "interface_energy_J_per_m2": 1.51, "k_mesh": [6, 2, 1], "largest_force_eV_per_angstrom": 0.042, "relaxation_settled": true, "thickest_mixed_layer_angstrom": 0.0, "contact_atoms": 118, "contact_atoms_over_3.6_angstrom_from_the_semiconductors": 72, "structure_from_the_learned_potential": {"lattice_angstrom": [[4.007, 4.007, 0.0], [-12.022, 12.022, 0.0], [-3.01, -0.252, 37.687]], "species": ["Ni", "Ni", "Ni", "Ni", "Ni", "W", "W", "W", "W", "W", "Ni", "Ni", "Ni", "Ni", "Ni", "Ni", "Ni", "Ni", "Ni", "Ni", "Ni", "Ni", "Ni", "Ni", "Ni", "Ni", "Ni", "Ni", "Ni", "Se", "Se", "Zn", "Se", "Zn", "Se", "Se", "Se", "Zn", "Zn", "Zn", "Zn", "Se", "Se", "Se", "Se", "Se", "Se", "Zn", "Zn", "Zn", "Zn", "Zn", "Zn", "Se", "Se", "Se", "Se", "Se", "Se", "Zn", "Zn", "Zn", "Zn", "Zn", "Zn", "Se", "Se", "Se", "Se", "Se", "Se", "Zn", "Zn", "Zn", "Zn", "Zn", "Zn", "Se", "Se", "Se", "Se", "Se", "Se", "Zn", "Zn", "Zn", "Zn", "Zn", "Zn", "Se", "Se", "Se", "Se", "Se", "Se", "Zn", "Zn", "Zn", "Zn", "Zn", "Zn", "Se", "Se", "Se", "Se", "Se", "Se", "Zn", "Zn", "Zn", "Zn", "Zn", "Zn", "Se", "Se", "Se", "Se", "Se", "Se", "Zn", "Zn", "Zn", "Zn", "Se", "Se", "Se", "Zn", "Zn", "Se", "Se", "Se", "Ni", "Ni", "Ni", "Ni", "Ni", "Ni", "Ni", "Ni", "Ni", "Ni", "Ni", "Ni", "Ni", "Ni", "Ni", "Ni", "Ni", "Ni", "Ni", "W", "W", "W", "W", "W", "Ni", "Ni", "Ni", "Ni", "Ni", "Ni", "Ni", "Ni", "Ni", "Ni", "Ni", "Ni", "Ni", "Ni", "Ni", "Ni", "Ni", "Ni", "Ni", "Ni", "W", "W", "W", "W", "W", "Ni", "Ni", "Ni", "Ni", "Ni", "Ni", "Ni", "Ni", "Ni", "Ni", "Ni", "Ni", "Ni", "Ni", "Ni", "Ni", "Ni", "Ni", "Ni", "Ni", "W", "W", "W", "W", "W", "Ni", "Ni", "Ni", "Ni", "Ni", "Ni", "Ni", "Ni", "Ni", "Ni", "Ni", "Ni", "Ni", "Ni", "Ni"], "cartesian_positions_angstrom": [[-7.439, 10.433, -15.015], [-0.231, 3.235, -14.988], [-2.618, 5.625, -14.977], [-9.827, 12.839, -14.997], [-5.041, 8.053, -14.963], [2.211, 3.246, -14.437], [-2.61, 8.072, -14.417], [-7.403, 12.849, -14.438], [-0.203, 5.647, -14.386], [-5.032, 10.471, -14.406], [-7.393, 15.258, -13.905], [-2.62, 10.49, -13.863], [-0.224, 8.051, -13.842], [2.192, 5.618, -13.824], [-5.036, 12.852, -13.825], [0.67, 1.646, -13.331], [-9.005, 11.267, -13.326], [-4.2, 6.537, -13.284], [-6.604, 8.859, -13.274], [-1.837, 4.025, -13.266], [-8.992, 13.635, -12.736], [-4.219, 8.888, -12.674], [-1.785, 6.462, -12.623], [0.593, 4.042, -12.623], [-6.646, 11.238, -12.624], [-1.779, 8.89, -12.151], [3.055, 4.043, -12.144], [-6.584, 13.671, -12.09], [-4.28, 11.298, -12.072], [-0.869, 2.383, -11.792], [-3.459, 4.979, -11.771], [-10.526, 12.146, -11.588], [-8.24, 9.684, -11.672], [-5.734, 7.392, -11.456], [-0.077, 5.732, -11.124], [-8.34, 14.349, -10.71], [-3.384, 9.662, -10.692], [-5.88, 10.316, -10.211], [-1.852, 5.909, -9.519], [1.83, 5.975, -9.559], [-6.087, 14.06, -9.529], [-5.945, 8.192, -8.834], [-10.026, 12.198, -8.593], [-1.948, 8.011, -8.474], [1.955, 3.896, -8.47], [-6.0, 11.983, -8.452], [-2.046, 3.934, -8.243], [-4.024, 8.055, -7.226], [-7.843, 8.016, -7.221], [-12.044, 12.026, -7.144], [-8.097, 12.019, -7.078], [0.085, 3.982, -6.976], [-0.114, 8.008, -6.927], [-8.007, 9.988, -5.714], [-8.008, 14.029, -5.683], [-4.034, 6.086, -5.678], [-3.99, 10.045, -5.736], [0.007, 1.954, -5.637], [-0.006, 5.985, -5.589], [-2.004, 10.018, -4.25], [-6.011, 10.018, -4.25], [2.004, 6.011, -4.25], [-2.004, 6.011, -4.25], [-6.011, 14.025, -4.25], [2.004, 2.004, -4.25], [-6.011, 8.014, -2.834], [-6.011, 12.022, -2.834], [-2.004, 4.007, -2.834], [-2.004, 8.014, -2.834], [-10.018, 12.022, -2.834], [2.004, 4.007, -2.834], [0.0, 8.014, -1.417], [-4.007, 8.014, -1.417], [4.007, 4.007, -1.417], [0.0, 4.007, -1.417], [-4.007, 12.022, -1.417], [-8.014, 12.022, -1.417], [-4.007, 6.011, 0.0], [-4.007, 10.018, 0.0], [0.0, 2.004, 0.0], [0.0, 6.011, 0.0], [-8.014, 10.018, 0.0], [-8.014, 14.025, 0.0], [2.004, 6.011, 1.417], [-2.004, 6.011, 1.417], [-6.011, 14.025, 1.417], [2.004, 2.004, 1.417], [-2.004, 10.018, 1.417], [-6.011, 10.018, 1.417], [-2.004, 4.007, 2.834], [-2.004, 8.014, 2.834], [-10.018, 12.022, 2.834], [2.004, 4.007, 2.834], [-6.011, 8.014, 2.834], [-6.011, 12.022, 2.834], [4.007, 4.007, 4.25], [0.0, 4.007, 4.25], [-4.007, 12.022, 4.25], [-8.014, 12.022, 4.25], [0.0, 8.014, 4.25], [-4.007, 8.014, 4.25], [0.024, 1.998, 5.664], [0.031, 6.014, 5.604], [-8.024, 10.018, 5.719], [-8.045, 14.019, 5.709], [-4.03, 6.02, 5.647], [-4.042, 10.013, 5.683], [-1.976, 6.015, 6.929], [2.016, 5.908, 7.021], [-6.044, 6.116, 7.055], [-6.044, 13.999, 7.169], [-10.05, 14.006, 7.194], [-6.027, 10.05, 7.193], [-1.98, 4.028, 8.343], [-1.855, 8.001, 8.357], [2.061, 4.05, 8.528], [-6.071, 7.969, 8.609], [-10.215, 11.994, 8.665], [-5.833, 12.029, 8.624], [-8.001, 12.111, 9.433], [-3.904, 7.857, 9.53], [0.009, 4.176, 9.677], [-3.884, 3.931, 9.755], [-3.917, 9.941, 10.842], [-8.604, 14.268, 10.838], [-0.054, 6.106, 11.257], [-10.442, 12.496, 11.676], [-5.762, 7.803, 11.735], [-8.007, 10.198, 11.857], [-3.366, 5.562, 11.825], [-0.688, 2.884, 11.897], [-3.332, 7.915, 12.121], [-7.963, 12.55, 12.24], [1.661, 2.956, 12.241], [-5.654, 10.238, 12.301], [-0.829, 7.855, 12.735], [1.641, 5.439, 12.742], [-5.59, 12.625, 12.847], [-7.944, 14.992, 12.859], [-3.221, 10.269, 12.93], [-2.369, 3.884, 13.355], [-9.595, 11.0, 13.469], [-4.861, 6.232, 13.45], [0.036, 1.33, 13.434], [-7.222, 8.63, 13.509], [-2.405, 6.29, 13.915], [0.059, 3.836, 13.926], [-7.188, 11.04, 14.019], [-9.583, 13.401, 14.025], [-4.815, 8.626, 14.051], [0.013, 6.244, 14.48], [-2.402, 8.628, 14.565], [2.43, 3.807, 14.546], [-7.18, 13.417, 14.593], [-4.811, 11.04, 14.621], [-11.176, 11.837, 15.125], [-1.579, 2.254, 15.087], [-6.385, 7.045, 15.154], [-3.962, 4.64, 15.099], [-8.781, 9.449, 15.205], [-8.793, 11.836, 15.764], [0.819, 2.218, 15.716], [-1.574, 4.65, 15.661], [-3.992, 7.026, 15.739], [-6.392, 9.432, 15.78], [-6.408, 11.822, 16.347], [-8.81, 14.235, 16.311], [0.794, 4.621, 16.239], [-1.592, 7.006, 16.26], [-3.995, 9.414, 16.335], [-6.421, 14.224, 16.891], [3.189, 4.617, 16.839], [0.79, 7.004, 16.8], [-1.597, 9.396, 16.862], [-4.004, 11.806, 16.906], [-10.424, 12.639, 17.466], [-0.806, 3.025, 17.433], [-3.19, 5.404, 17.45], [-5.592, 7.804, 17.493], [-8.008, 10.219, 17.506], [-8.006, 12.643, 18.064], [1.604, 3.041, 18.032], [-0.784, 5.43, 18.029], [-3.172, 7.814, 18.057], [-5.585, 10.223, 18.082], [-8.019, 15.048, 18.604], [1.601, 5.432, 18.589], [-0.782, 7.816, 18.607], [-3.184, 10.21, 18.632], [-5.603, 12.625, 18.627], [-9.627, 11.022, 19.222], [-0.018, 1.413, 19.199], [-2.41, 3.804, 19.205], [-4.797, 6.19, 19.228], [-7.208, 8.6, 19.239], [-9.64, 13.421, 19.764], [-0.023, 3.804, 19.764], [-2.409, 6.191, 19.777], [-4.808, 8.587, 19.795], [-7.224, 11.005, 19.789], [2.394, 3.815, 20.344], [-0.001, 6.213, 20.359], [-2.392, 8.603, 20.376], [-4.806, 11.012, 20.375], [-7.218, 13.425, 20.35], [-11.217, 11.834, 20.948], [-1.598, 2.22, 20.958], [-3.986, 4.62, 20.999], [-6.396, 7.014, 20.982], [-8.81, 9.423, 20.966], [0.799, 2.202, 21.504], [-1.601, 4.614, 21.545], [-3.998, 7.009, 21.554], [-6.419, 9.417, 21.533], [-8.818, 11.818, 21.518], [-8.828, 14.205, 22.074], [0.796, 4.594, 22.082], [-1.622, 6.981, 22.122], [-4.02, 9.413, 22.103], [-6.436, 11.808, 22.098]]}, "structure_relaxed_in_r2scan": {"lattice_angstrom": [[4.007, 4.007, 0.0], [-12.022, 12.022, 0.0], [-3.008, -0.255, 37.692]], "species": ["Ni", "Ni", "Ni", "Ni", "Ni", "W", "W", "W", "W", "W", "Ni", "Ni", "Ni", "Ni", "Ni", "Ni", "Ni", "Ni", "Ni", "Ni", "Ni", "Ni", "Ni", "Ni", "Ni", "Ni", "Ni", "Ni", "Ni", "Se", "Se", "Zn", "Se", "Zn", "Se", "Se", "Se", "Zn", "Zn", "Zn", "Zn", "Se", "Se", "Se", "Se", "Se", "Se", "Zn", "Zn", "Zn", "Zn", "Zn", "Zn", "Se", "Se", "Se", "Se", "Se", "Se", "Zn", "Zn", "Zn", "Zn", "Zn", "Zn", "Se", "Se", "Se", "Se", "Se", "Se", "Zn", "Zn", "Zn", "Zn", "Zn", "Zn", "Se", "Se", "Se", "Se", "Se", "Se", "Zn", "Zn", "Zn", "Zn", "Zn", "Zn", "Se", "Se", "Se", "Se", "Se", "Se", "Zn", "Zn", "Zn", "Zn", "Zn", "Zn", "Se", "Se", "Se", "Se", "Se", "Se", "Zn", "Zn", "Zn", "Zn", "Zn", "Zn", "Se", "Se", "Se", "Se", "Se", "Se", "Zn", "Zn", "Zn", "Zn", "Se", "Se", "Se", "Zn", "Zn", "Se", "Se", "Se", "Ni", "Ni", "Ni", "Ni", "Ni", "Ni", "Ni", "Ni", "Ni", "Ni", "Ni", "Ni", "Ni", "Ni", "Ni", "Ni", "Ni", "Ni", "Ni", "W", "W", "W", "W", "W", "Ni", "Ni", "Ni", "Ni", "Ni", "Ni", "Ni", "Ni", "Ni", "Ni", "Ni", "Ni", "Ni", "Ni", "Ni", "Ni", "Ni", "Ni", "Ni", "Ni", "W", "W", "W", "W", "W", "Ni", "Ni", "Ni", "Ni", "Ni", "Ni", "Ni", "Ni", "Ni", "Ni", "Ni", "Ni", "Ni", "Ni", "Ni", "Ni", "Ni", "Ni", "Ni", "Ni", "W", "W", "W", "W", "W", "Ni", "Ni", "Ni", "Ni", "Ni", "Ni", "Ni", "Ni", "Ni", "Ni", "Ni", "Ni", "Ni", "Ni", "Ni"], "cartesian_positions_angstrom": [[-7.456, 10.421, -14.994], [-0.238, 3.224, -14.986], [-2.633, 5.629, -14.977], [-9.833, 12.841, -15.001], [-5.045, 8.054, -14.969], [2.203, 3.242, -14.438], [-2.621, 8.066, -14.43], [-7.416, 12.844, -14.437], [-0.206, 5.648, -14.408], [-5.04, 10.469, -14.407], [-7.406, 15.259, -13.883], [-2.626, 10.483, -13.851], [-0.228, 8.055, -13.848], [2.187, 5.617, -13.825], [-5.049, 12.846, -13.823], [0.672, 1.638, -13.321], [-9.025, 11.267, -13.313], [-4.212, 6.54, -13.283], [-6.606, 8.847, -13.268], [-1.845, 4.031, -13.257], [-8.986, 13.641, -12.736], [-4.217, 8.895, -12.674], [-1.782, 6.474, -12.657], [0.586, 4.046, -12.646], [-6.646, 11.236, -12.632], [-1.784, 8.901, -12.144], [3.046, 4.032, -12.129], [-6.59, 13.675, -12.058], [-4.283, 11.286, -12.067], [-0.866, 2.388, -11.805], [-3.461, 4.996, -11.778], [-10.522, 12.172, -11.525], [-8.245, 9.681, -11.696], [-5.729, 7.408, -11.42], [-0.101, 5.717, -11.121], [-8.347, 14.357, -10.71], [-3.374, 9.652, -10.698], [-5.864, 10.356, -10.24], [-1.826, 5.901, -9.47], [1.801, 5.97, -9.566], [-6.092, 14.039, -9.529], [-5.94, 8.214, -8.839], [-10.03, 12.196, -8.621], [-1.938, 8.017, -8.462], [1.947, 3.887, -8.473], [-6.0, 11.978, -8.433], [-2.052, 3.914, -8.223], [-4.014, 8.055, -7.221], [-7.836, 8.014, -7.211], [-12.058, 12.03, -7.153], [-8.102, 12.023, -7.075], [0.088, 3.976, -6.967], [-0.116, 8.012, -6.903], [-8.008, 9.991, -5.714], [-8.008, 14.035, -5.686], [-4.033, 6.093, -5.669], [-3.989, 10.041, -5.73], [0.011, 1.946, -5.634], [-0.007, 5.981, -5.586], [-2.004, 10.018, -4.25], [-6.011, 10.018, -4.25], [2.004, 6.011, -4.25], [-2.004, 6.011, -4.25], [-6.011, 14.025, -4.25], [2.004, 2.004, -4.25], [-6.011, 8.014, -2.834], [-6.011, 12.022, -2.834], [-2.004, 4.007, -2.834], [-2.004, 8.014, -2.834], [-10.018, 12.022, -2.834], [2.004, 4.007, -2.834], [0.0, 8.014, -1.417], [-4.007, 8.014, -1.417], [4.007, 4.007, -1.417], [0.0, 4.007, -1.417], [-4.007, 12.022, -1.417], [-8.014, 12.022, -1.417], [-4.007, 6.011, 0.0], [-4.007, 10.018, 0.0], [0.0, 2.004, 0.0], [0.0, 6.011, 0.0], [-8.014, 10.018, 0.0], [-8.014, 14.025, 0.0], [2.004, 6.011, 1.417], [-2.004, 6.011, 1.417], [-6.011, 14.025, 1.417], [2.004, 2.004, 1.417], [-2.004, 10.018, 1.417], [-6.011, 10.018, 1.417], [-2.004, 4.007, 2.834], [-2.004, 8.014, 2.834], [-10.018, 12.022, 2.834], [2.004, 4.007, 2.834], [-6.011, 8.014, 2.834], [-6.011, 12.022, 2.834], [4.007, 4.007, 4.25], [0.0, 4.007, 4.25], [-4.007, 12.022, 4.25], [-8.014, 12.022, 4.25], [0.0, 8.014, 4.25], [-4.007, 8.014, 4.25], [0.038, 1.998, 5.66], [0.041, 6.013, 5.599], [-8.018, 10.015, 5.727], [-8.042, 14.018, 5.712], [-4.038, 6.022, 5.646], [-4.049, 10.012, 5.689], [-1.975, 6.006, 6.909], [2.029, 5.901, 7.011], [-6.053, 6.117, 7.063], [-6.046, 13.986, 7.164], [-10.047, 14.017, 7.201], [-6.028, 10.049, 7.209], [-1.956, 4.026, 8.331], [-1.842, 7.991, 8.338], [2.08, 4.055, 8.528], [-6.057, 7.946, 8.66], [-10.211, 11.993, 8.684], [-5.82, 12.027, 8.63], [-7.989, 12.128, 9.433], [-3.862, 7.797, 9.548], [0.026, 4.209, 9.672], [-3.87, 3.919, 9.728], [-3.942, 9.913, 10.826], [-8.614, 14.284, 10.84], [-0.038, 6.125, 11.258], [-10.462, 12.49, 11.61], [-5.78, 7.795, 11.673], [-8.008, 10.203, 11.876], [-3.385, 5.57, 11.809], [-0.688, 2.878, 11.905], [-3.34, 7.924, 12.084], [-7.971, 12.557, 12.213], [1.674, 2.96, 12.222], [-5.655, 10.237, 12.286], [-0.844, 7.854, 12.761], [1.643, 5.441, 12.761], [-5.594, 12.627, 12.867], [-7.944, 14.985, 12.856], [-3.228, 10.275, 12.902], [-2.378, 3.888, 13.335], [-9.596, 11.022, 13.456], [-4.862, 6.238, 13.432], [0.043, 1.33, 13.422], [-7.207, 8.635, 13.498], [-2.409, 6.294, 13.916], [0.06, 3.837, 13.923], [-7.184, 11.049, 14.014], [-9.579, 13.418, 14.004], [-4.798, 8.625, 14.018], [0.012, 6.243, 14.494], [-2.396, 8.645, 14.562], [2.436, 3.815, 14.546], [-7.178, 13.429, 14.592], [-4.803, 11.042, 14.614], [-11.177, 11.842, 15.126], [-1.566, 2.258, 15.083], [-6.381, 7.043, 15.15], [-3.963, 4.656, 15.093], [-8.767, 9.462, 15.18], [-8.8, 11.848, 15.758], [0.828, 2.22, 15.715], [-1.583, 4.642, 15.666], [-3.987, 7.039, 15.739], [-6.38, 9.429, 15.771], [-6.403, 11.83, 16.332], [-8.8, 14.243, 16.307], [0.798, 4.627, 16.238], [-1.593, 7.014, 16.254], [-3.987, 9.425, 16.327], [-6.406, 14.241, 16.887], [3.204, 4.627, 16.842], [0.798, 7.018, 16.802], [-1.587, 9.412, 16.865], [-3.99, 11.819, 16.897], [-10.42, 12.64, 17.472], [-0.802, 3.024, 17.438], [-3.191, 5.411, 17.453], [-5.591, 7.808, 17.496], [-8.004, 10.223, 17.495], [-8.009, 12.64, 18.06], [1.601, 3.035, 18.026], [-0.789, 5.424, 18.023], [-3.175, 7.814, 18.051], [-5.589, 10.22, 18.074], [-8.026, 15.035, 18.61], [1.593, 5.425, 18.59], [-0.79, 7.807, 18.613], [-3.194, 10.204, 18.634], [-5.608, 12.621, 18.627], [-9.619, 11.028, 19.222], [-0.01, 1.419, 19.197], [-2.405, 3.811, 19.199], [-4.789, 6.198, 19.226], [-7.201, 8.614, 19.233], [-9.637, 13.425, 19.771], [-0.018, 3.804, 19.77], [-2.404, 6.195, 19.783], [-4.806, 8.593, 19.802], [-7.222, 11.008, 19.787], [2.392, 3.81, 20.341], [0.0, 6.207, 20.356], [-2.399, 8.605, 20.372], [-4.813, 11.012, 20.369], [-7.223, 13.421, 20.356], [-11.234, 11.818, 20.953], [-1.608, 2.205, 20.956], [-3.999, 4.606, 20.996], [-6.414, 7.004, 20.979], [-8.822, 9.407, 20.968], [0.792, 2.188, 21.514], [-1.605, 4.607, 21.546], [-4.003, 7.004, 21.554], [-6.435, 9.413, 21.536], [-8.826, 11.81, 21.528], [-8.84, 14.208, 22.081], [0.792, 4.584, 22.086], [-1.615, 6.988, 22.117], [-4.033, 9.415, 22.105], [-6.432, 11.801, 22.102]]}}, {"contact_face": "(121)", "contact_strains_percent": [0.9, -3.8], "area_angstrom2": 80.3, "formula": "Ni84Se45W21Zn40", "electron_barrier_eV": 0.79, "hole_barrier_eV": 1.5, "interface_energy_J_per_m2": 1.57, "rough_electron_barriers_at_the_semiconductors_upper_and_lower_faces_from_the_field_in_its_middle_eV": [1.08, 0.5], "k_mesh": [4, 4, 1], "largest_force_eV_per_angstrom": 0.044, "relaxation_settled": true, "thickest_mixed_layer_angstrom": 0.0, "contact_atoms": 105, "contact_atoms_over_3.6_angstrom_from_the_semiconductors": 75, "structure_from_the_learned_potential": {"lattice_angstrom": [[4.007, 8.015, 0.0], [-8.015, 4.007, 0.0], [-2.429, -3.024, 39.079]], "species": ["W", "W", "W", "Ni", "Ni", "Ni", "Ni", "Ni", "Ni", "Ni", "Ni", "Ni", "Ni", "Ni", "Ni", "W", "Ni", "Ni", "Ni", "Ni", "Ni", "Ni", "Ni", "Ni", "Ni", "Ni", "Ni", "Ni", "W", "W", "Se", "Se", "Se", "Se", "Se", "Zn", "Zn", "Zn", "Zn", "Zn", "Se", "Se", "Se", "Se", "Se", "Zn", "Zn", "Zn", "Zn", "Zn", "Se", "Se", "Se", "Se", "Se", "Zn", "Zn", "Zn", "Zn", "Zn", "Se", "Se", "Se", "Se", "Se", "Zn", "Zn", "Zn", "Zn", "Zn", "Se", "Se", "Se", "Se", "Se", "Zn", "Zn", "Zn", "Zn", "Zn", "Se", "Se", "Se", "Se", "Se", "Zn", "Zn", "Zn", "Zn", "Zn", "Se", "Se", "Se", "Se", "Se", "Zn", "Zn", "Zn", "Zn", "Zn", "Se", "Se", "Se", "Se", "Se", "Zn", "Zn", "Zn", "Zn", "Se", "Se", "Zn", "Se", "Se", "Se", "W", "Ni", "Ni", "Ni", "Ni", "Ni", "Ni", "Ni", "Ni", "Ni", "Ni", "Ni", "W", "W", "Ni", "Ni", "Ni", "W", "Ni", "Ni", "Ni", "Ni", "Ni", "Ni", "Ni", "W", "W", "Ni", "Ni", "Ni", "Ni", "Ni", "Ni", "Ni", "Ni", "Ni", "W", "W", "W", "Ni", "Ni", "Ni", "Ni", "Ni", "Ni", "Ni", "Ni", "Ni", "Ni", "Ni", "Ni", "W", "W", "W", "Ni", "Ni", "Ni", "Ni", "Ni", "Ni", "Ni", "Ni", "Ni", "Ni", "Ni", "Ni", "W", "W", "W", "Ni", "Ni", "Ni", "Ni", "Ni", "Ni"], "cartesian_positions_angstrom": [[-5.367, 6.138, -15.426], [-4.015, 2.145, -15.413], [1.345, 6.131, -15.429], [-2.94, 6.932, -15.436], [-2.428, 9.348, -15.428], [0.232, 1.322, -15.405], [1.838, 8.549, -15.395], [-4.265, 10.966, -15.382], [-0.54, 7.728, -15.412], [-1.628, 2.949, -15.366], [-4.807, 8.543, -15.39], [-3.503, 4.54, -15.367], [0.75, 3.735, -15.375], [-1.102, 5.331, -15.364], [-5.902, 3.742, -15.316], [-1.985, 7.997, -13.497], [-1.228, 1.56, -13.421], [-6.741, 6.43, -13.405], [2.265, 7.188, -13.386], [1.788, 4.808, -13.378], [-3.822, 9.574, -13.379], [-4.375, 7.225, -13.366], [-2.505, 5.581, -13.353], [-0.135, 6.444, -13.348], [0.414, 8.776, -13.325], [-1.454, 10.404, -13.308], [-3.063, 3.198, -13.294], [-4.931, 4.777, -13.281], [-0.612, 3.985, -13.273], [-7.355, 4.02, -13.276], [-4.033, 6.023, -11.422], [-0.024, 2.005, -11.405], [-3.954, 2.011, -11.4], [-3.986, 10.417, -11.294], [-0.01, 5.603, -11.261], [-1.961, 10.059, -9.931], [2.014, 6.008, -9.934], [-2.046, 5.982, -9.927], [-5.992, 6.021, -9.911], [-2.01, 1.996, -9.866], [-2.002, 8.021, -8.578], [-5.98, 8.018, -8.522], [-5.994, 4.03, -8.508], [1.982, 7.998, -8.514], [-2.02, 4.001, -8.494], [-0.026, 8.013, -7.086], [-8.016, 4.007, -7.082], [0.013, 4.01, -7.083], [-3.978, 8.016, -7.087], [-4.009, 4.009, -7.048], [-0.006, 10.009, -5.677], [-4.002, 6.022, -5.675], [-4.005, 10.017, -5.686], [0.0, 2.004, -5.687], [-0.002, 6.012, -5.685], [2.004, 6.011, -4.25], [-2.004, 2.004, -4.25], [-2.004, 6.011, -4.25], [-2.004, 10.018, -4.25], [-6.011, 6.011, -4.25], [2.004, 8.014, -2.834], [-2.004, 4.007, -2.834], [-2.004, 8.014, -2.834], [-6.011, 4.007, -2.834], [-6.011, 8.014, -2.834], [-4.007, 8.014, -1.417], [0.0, 0.0, -1.417], [0.0, 4.007, -1.417], [0.0, 8.014, -1.417], [-4.007, 4.007, -1.417], [-4.007, 10.018, 0.0], [0.0, 2.004, 0.0], [0.0, 6.011, 0.0], [0.0, 10.018, 0.0], [-4.007, 6.011, 0.0], [-2.004, 6.011, 1.417], [-2.004, 10.018, 1.417], [-6.011, 6.011, 1.417], [2.004, 6.011, 1.417], [-2.004, 2.004, 1.417], [-2.004, 8.014, 2.834], [-6.011, 4.007, 2.834], [-6.011, 8.014, 2.834], [2.004, 8.014, 2.834], [-2.004, 4.007, 2.834], [0.0, 4.007, 4.25], [0.0, 8.014, 4.25], [-4.007, 4.007, 4.25], [-4.007, 8.014, 4.25], [0.0, 0.0, 4.25], [0.007, 6.026, 5.676], [-0.009, 10.004, 5.654], [-3.971, 6.016, 5.659], [-4.032, 10.031, 5.693], [-0.054, 1.986, 5.679], [-6.012, 6.005, 6.976], [-2.005, 9.882, 7.074], [-1.979, 6.158, 7.121], [-2.07, 1.948, 7.122], [1.976, 6.083, 7.129], [-5.918, 3.984, 8.382], [-1.963, 4.017, 8.414], [-6.005, 7.993, 8.409], [-1.842, 8.05, 8.631], [1.914, 8.035, 8.708], [-7.902, 3.957, 9.699], [-3.957, 8.045, 9.704], [0.035, 3.816, 9.771], [-3.948, 4.16, 9.765], [-4.474, 10.039, 11.174], [0.449, 1.865, 11.235], [1.167, 7.839, 11.184], [-3.872, 6.128, 11.3], [-0.349, 5.671, 11.335], [-3.828, 2.394, 11.449], [-2.092, 5.855, 13.18], [-2.64, 3.449, 13.223], [2.714, 7.459, 13.24], [-6.382, 6.652, 13.286], [-0.212, 4.254, 13.291], [-3.961, 7.475, 13.302], [0.84, 9.059, 13.304], [-5.095, 2.637, 13.322], [2.181, 5.054, 13.297], [-4.557, 5.055, 13.35], [0.347, 6.685, 13.339], [-6.925, 4.251, 13.363], [-0.802, 1.846, 13.391], [-3.393, 9.849, 13.404], [-1.577, 8.247, 13.388], [-1.645, 4.501, 15.29], [-3.5, 6.117, 15.358], [-5.392, 7.714, 15.336], [-4.839, 10.135, 15.373], [-1.125, 6.888, 15.345], [-5.924, 5.32, 15.37], [0.208, 2.911, 15.349], [0.764, 5.307, 15.354], [-0.302, 0.508, 15.379], [-0.583, 9.312, 15.385], [1.29, 7.718, 15.372], [-4.056, 3.72, 15.381], [-2.44, 10.94, 15.4], [-2.207, 2.118, 15.416], [-2.968, 8.5, 15.412], [2.283, 8.773, 17.458], [-3.05, 4.766, 17.421], [-4.394, 8.771, 17.444], [-3.864, 11.169, 17.447], [-1.189, 3.154, 17.422], [-2.517, 7.155, 17.445], [-0.645, 5.558, 17.426], [-1.986, 9.575, 17.475], [0.688, 1.562, 17.458], [-0.114, 7.972, 17.453], [-5.448, 3.981, 17.464], [1.233, 3.97, 17.44], [1.767, 6.364, 17.454], [-3.586, 2.356, 17.474], [-4.904, 6.369, 17.443], [0.343, 6.618, 19.514], [-4.995, 2.617, 19.531], [-6.326, 6.624, 19.511], [2.22, 5.008, 19.514], [0.878, 9.014, 19.526], [-4.451, 5.011, 19.506], [-2.578, 3.413, 19.518], [-3.915, 7.422, 19.526], [2.752, 7.42, 19.535], [-2.039, 5.823, 19.524], [-3.388, 9.832, 19.544], [-0.71, 1.82, 19.537], [-0.165, 4.208, 19.513], [-1.507, 8.22, 19.545], [-6.854, 4.211, 19.527], [-1.58, 4.465, 21.584], [-2.933, 8.476, 21.623], [-0.261, 0.463, 21.61], [0.297, 2.855, 21.591], [-1.052, 6.865, 21.602], [-2.39, 10.866, 21.584], [-0.514, 9.281, 21.617], [-5.855, 5.266, 21.571], [0.823, 5.268, 21.59], [-3.972, 3.673, 21.6], [-5.313, 7.685, 21.615], [1.355, 7.681, 21.622], [-2.114, 2.057, 21.613], [-3.434, 6.068, 21.604], [-4.783, 10.07, 21.619]]}, "structure_relaxed_in_r2scan": {"lattice_angstrom": [[4.007, 8.015, 0.0], [-8.015, 4.007, 0.0], [-2.399, -3.047, 39.09]], "species": ["W", "W", "W", "Ni", "Ni", "Ni", "Ni", "Ni", "Ni", "Ni", "Ni", "Ni", "Ni", "Ni", "Ni", "W", "Ni", "Ni", "Ni", "Ni", "Ni", "Ni", "Ni", "Ni", "Ni", "Ni", "Ni", "Ni", "W", "W", "Se", "Se", "Se", "Se", "Se", "Zn", "Zn", "Zn", "Zn", "Zn", "Se", "Se", "Se", "Se", "Se", "Zn", "Zn", "Zn", "Zn", "Zn", "Se", "Se", "Se", "Se", "Se", "Zn", "Zn", "Zn", "Zn", "Zn", "Se", "Se", "Se", "Se", "Se", "Zn", "Zn", "Zn", "Zn", "Zn", "Se", "Se", "Se", "Se", "Se", "Zn", "Zn", "Zn", "Zn", "Zn", "Se", "Se", "Se", "Se", "Se", "Zn", "Zn", "Zn", "Zn", "Zn", "Se", "Se", "Se", "Se", "Se", "Zn", "Zn", "Zn", "Zn", "Zn", "Se", "Se", "Se", "Se", "Se", "Zn", "Zn", "Zn", "Zn", "Se", "Se", "Zn", "Se", "Se", "Se", "W", "Ni", "Ni", "Ni", "Ni", "Ni", "Ni", "Ni", "Ni", "Ni", "Ni", "Ni", "W", "W", "Ni", "Ni", "Ni", "W", "Ni", "Ni", "Ni", "Ni", "Ni", "Ni", "Ni", "W", "W", "Ni", "Ni", "Ni", "Ni", "Ni", "Ni", "Ni", "Ni", "Ni", "W", "W", "W", "Ni", "Ni", "Ni", "Ni", "Ni", "Ni", "Ni", "Ni", "Ni", "Ni", "Ni", "Ni", "W", "W", "W", "Ni", "Ni", "Ni", "Ni", "Ni", "Ni", "Ni", "Ni", "Ni", "Ni", "Ni", "Ni", "W", "W", "W", "Ni", "Ni", "Ni", "Ni", "Ni", "Ni"], "cartesian_positions_angstrom": [[-5.382, 6.134, -15.44], [-4.034, 2.152, -15.419], [1.317, 6.136, -15.444], [-2.954, 6.932, -15.443], [-2.431, 9.357, -15.418], [0.217, 1.325, -15.413], [1.826, 8.553, -15.405], [-4.285, 10.964, -15.394], [-0.558, 7.753, -15.402], [-1.643, 2.958, -15.37], [-4.832, 8.54, -15.403], [-3.513, 4.546, -15.379], [0.731, 3.746, -15.367], [-1.109, 5.342, -15.36], [-5.926, 3.757, -15.316], [-2.003, 7.99, -13.483], [-1.23, 1.573, -13.432], [-6.739, 6.422, -13.418], [2.262, 7.206, -13.414], [1.779, 4.819, -13.387], [-3.844, 9.574, -13.388], [-4.388, 7.22, -13.387], [-2.502, 5.579, -13.358], [-0.129, 6.462, -13.346], [0.411, 8.781, -13.325], [-1.453, 10.395, -13.315], [-3.068, 3.205, -13.308], [-4.936, 4.772, -13.28], [-0.608, 3.986, -13.264], [-7.365, 4.009, -13.274], [-4.027, 6.029, -11.434], [-0.015, 1.994, -11.389], [-3.934, 2.017, -11.402], [-3.97, 10.385, -11.277], [-0.004, 5.612, -11.252], [-1.934, 10.077, -9.946], [2.025, 6.008, -9.94], [-2.043, 5.975, -9.936], [-5.996, 6.03, -9.927], [-1.992, 1.985, -9.881], [-1.997, 8.025, -8.567], [-5.982, 8.02, -8.504], [-5.986, 4.04, -8.491], [1.989, 7.997, -8.494], [-2.019, 3.992, -8.48], [-0.024, 8.011, -7.092], [-8.011, 4.007, -7.089], [0.013, 4.009, -7.09], [-3.975, 8.019, -7.095], [-4.007, 4.011, -7.049], [-0.006, 10.009, -5.668], [-3.999, 6.025, -5.666], [-4.002, 10.019, -5.676], [0.001, 2.005, -5.675], [-0.002, 6.01, -5.676], [2.004, 6.011, -4.25], [-2.004, 2.004, -4.25], [-2.004, 6.011, -4.25], [-2.004, 10.018, -4.25], [-6.011, 6.011, -4.25], [2.004, 8.014, -2.834], [-2.004, 4.007, -2.834], [-2.004, 8.014, -2.834], [-6.011, 4.007, -2.834], [-6.011, 8.014, -2.834], [-4.007, 8.014, -1.417], [0.0, 0.0, -1.417], [0.0, 4.007, -1.417], [0.0, 8.014, -1.417], [-4.007, 4.007, -1.417], [-4.007, 10.018, 0.0], [0.0, 2.004, 0.0], [0.0, 6.011, 0.0], [0.0, 10.018, 0.0], [-4.007, 6.011, 0.0], [-2.004, 6.011, 1.417], [-2.004, 10.018, 1.417], [-6.011, 6.011, 1.417], [2.004, 6.011, 1.417], [-2.004, 2.004, 1.417], [-2.004, 8.014, 2.834], [-6.011, 4.007, 2.834], [-6.011, 8.014, 2.834], [2.004, 8.014, 2.834], [-2.004, 4.007, 2.834], [0.0, 4.007, 4.25], [0.0, 8.014, 4.25], [-4.007, 4.007, 4.25], [-4.007, 8.014, 4.25], [0.0, 0.0, 4.25], [0.009, 6.028, 5.662], [-0.006, 10.005, 5.638], [-3.967, 6.016, 5.642], [-4.031, 10.032, 5.678], [-0.054, 1.989, 5.662], [-6.011, 6.004, 6.97], [-2.006, 9.886, 7.068], [-1.978, 6.157, 7.116], [-2.069, 1.947, 7.12], [1.978, 6.099, 7.133], [-5.911, 3.986, 8.359], [-1.961, 4.022, 8.397], [-5.999, 8.0, 8.382], [-1.83, 8.047, 8.6], [1.916, 8.047, 8.684], [-7.889, 3.958, 9.709], [-3.942, 8.051, 9.693], [0.037, 3.799, 9.761], [-3.94, 4.172, 9.776], [-4.46, 10.031, 11.124], [0.462, 1.874, 11.209], [1.194, 7.859, 11.213], [-3.903, 6.14, 11.278], [-0.371, 5.665, 11.327], [-3.916, 2.384, 11.447], [-2.112, 5.868, 13.166], [-2.683, 3.459, 13.24], [2.673, 7.461, 13.254], [-6.415, 6.654, 13.293], [-0.241, 4.27, 13.306], [-3.992, 7.479, 13.3], [0.838, 9.08, 13.303], [-5.119, 2.638, 13.336], [2.152, 5.065, 13.306], [-4.582, 5.068, 13.35], [0.315, 6.703, 13.321], [-6.946, 4.258, 13.39], [-0.809, 1.864, 13.378], [-3.425, 9.856, 13.39], [-1.594, 8.263, 13.415], [-1.66, 4.492, 15.28], [-3.503, 6.106, 15.358], [-5.388, 7.715, 15.347], [-4.843, 10.129, 15.366], [-1.138, 6.882, 15.35], [-5.922, 5.322, 15.39], [0.204, 2.908, 15.355], [0.759, 5.31, 15.359], [-0.314, 0.507, 15.37], [-0.584, 9.318, 15.402], [1.278, 7.72, 15.369], [-4.06, 3.71, 15.38], [-2.453, 10.934, 15.407], [-2.198, 2.11, 15.42], [-2.99, 8.497, 15.406], [2.29, 8.776, 17.462], [-3.042, 4.764, 17.426], [-4.388, 8.774, 17.455], [-3.861, 11.17, 17.449], [-1.181, 3.158, 17.43], [-2.514, 7.154, 17.446], [-0.637, 5.557, 17.43], [-1.982, 9.569, 17.48], [0.694, 1.558, 17.461], [-0.106, 7.96, 17.457], [-5.439, 3.969, 17.47], [1.239, 3.959, 17.444], [1.769, 6.356, 17.444], [-3.585, 2.348, 17.473], [-4.904, 6.361, 17.444], [0.351, 6.615, 19.531], [-4.987, 2.616, 19.546], [-6.318, 6.62, 19.529], [2.228, 5.004, 19.517], [0.884, 9.01, 19.53], [-4.441, 5.006, 19.511], [-2.57, 3.406, 19.524], [-3.907, 7.416, 19.533], [2.759, 7.412, 19.537], [-2.033, 5.809, 19.524], [-3.379, 9.817, 19.547], [-0.706, 1.806, 19.543], [-0.162, 4.196, 19.51], [-1.503, 8.208, 19.541], [-6.85, 4.202, 19.525], [-1.567, 4.459, 21.6], [-2.916, 8.477, 21.636], [-0.245, 0.456, 21.619], [0.308, 2.852, 21.601], [-1.04, 6.861, 21.612], [-2.378, 10.866, 21.589], [-0.503, 9.271, 21.616], [-5.839, 5.258, 21.581], [0.838, 5.257, 21.594], [-3.956, 3.658, 21.612], [-5.296, 7.668, 21.626], [1.369, 7.666, 21.631], [-2.111, 2.041, 21.611], [-3.426, 6.052, 21.597], [-4.777, 10.058, 21.61]]}}], "notes_on_the_results": {"notes": ["in cells 1, 2, 3 and 4 the two interfaces together are rich in the semiconductor's anions, as the search could choose among a face's endings and add atoms; a real contact with fewer to draw on could have another barrier", "at hole barriers under 0.21 eV the Fermi level is inside r²SCAN's own valence band, whose holes may hold the barrier up", "the search could add or remove atoms at the chemical potentials given, as if from a reservoir, and the interface energy includes what that gained; had the two crystals been their only source, with pure elements left over, the same cells would give 2.08 J/m², or less if those elements reacted in turn", "the calculated gap is 0.2 to 0.4 eV narrower than the measured one"]}, "run_times": ["structure search with the learned potential PET-MAD, 8 runs (145 to 226 atoms): 578 to 1,286 s each on 16 vCPUs (AMD EPYC, Intel Xeon).", "r²SCAN relaxation in our DFT code, 2 runs (220 to 226 atoms): 479 to 687 s each on 60 vCPUs (AMD EPYC).", "r²SCAN single point in our DFT code (226 atoms): 1,030 s on 60 vCPUs (AMD EPYC).", "r²SCAN relaxation in our DFT code, 2 runs (145 to 190 atoms): 282 to 352 s each on 16 vCPUs (AMD EPYC, Intel Xeon).", "r²SCAN single point in our DFT code (145 atoms): 442 s on 16 vCPUs (AMD EPYC).", "r²SCAN single point in our DFT code, 2 runs (190 to 220 atoms): 336 to 1,267 s each on 60 vCPUs (AMD EPYC, Intel Xeon)."]}